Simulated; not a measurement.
{"formula": "CdThV2O8", "space_group": "I-4m2", "property": "electric field gradients and quadrupole couplings", "method": {"name": "r²SCAN", "program": "dft", "known_error": "In our tests on 74 crystals, 83 quadrupole couplings of various elements lay typically 10% from the measured ones, and within 25% four times in five, though small ones can be far off."}, "notes": ["The gradients are for atoms at rest. Vzz is the tensor's principal value of largest size. A coupling is the size of eQVzz/h, for the isotope's tabulated quadrupole moment Q (Stone, IAEA, INDC(NDS)-0833, 2021). A site's number counts its element's sites in the structure's order.", "Spin–orbit coupling is left out, which can move the gradients at and beside Th. In our tests it moved some heavy elements' by next to nothing, and Bi's in Bi₂Se₃ by over half.", "We haven't compared a gradient at Th with measurement, so the known error doesn't cover it.", "The remaining notes are on the crystal's structure and ground state.", "In our tests on thirteen oxides of pentavalent V, the gap in r²SCAN was from 13% narrower than the measured one to 30% wider, and more often wider."], "caution": "Some of these results are doubtful; see the notes after them.", "structure": {"cell": {"a": 7.204, "c": 6.465}, "sites": [["Cd", "2a", 0, 0, 0], ["Th", "2c", 0, 0.5, 0.25], ["V", "2b", 0, 0, 0.5], ["V", "2d", 0, 0.5, 0.75], ["O", "8i", 0.1859, 0, 0.6632], ["O", "8i", 0.3183, 0, 0.0785]], "relaxed_in": "r²SCAN", "starting_structure": "a calculated one, made by putting other elements into a structure from the Materials Project or the Crystallography Open Database and relaxing it with the learned potential PET-OMat"}, "values": {"sites": {"Cd": {"Vzz_1e21_V_per_m2": 4.52, "asymmetry": 0.0}, "Th": {"Vzz_1e21_V_per_m2": 13.2, "asymmetry": 0.0, "isotope": "229Th", "quadrupole_coupling_size_MHz": 994, "highest_NQR_line_MHz": 298}, "V1": {"Vzz_1e21_V_per_m2": -2.48, "asymmetry": 0.0, "Vzz_axis": "along c", "isotope": "51V", "quadrupole_coupling_size_MHz": 3.12, "highest_NQR_line_MHz": 0.669}, "V2": {"Vzz_1e21_V_per_m2": -4.55, "asymmetry": 0.0, "Vzz_axis": "along c", "isotope": "51V", "quadrupole_coupling_size_MHz": 5.72, "highest_NQR_line_MHz": 1.22}, "O1": {"Vzz_1e21_V_per_m2": 2.11, "asymmetry": 0.51, "isotope": "17O", "quadrupole_coupling_size_MHz": 1.31, "highest_NQR_line_MHz": 0.375}, "O2": {"Vzz_1e21_V_per_m2": -2.67, "asymmetry": 0.98, "isotope": "17O", "quadrupole_coupling_size_MHz": 1.65, "highest_NQR_line_MHz": 0.438}}}, "ground_state": {"method": "r²SCAN", "program": "dft", "energy_above_hull_meV_per_atom": 0, "magnetic_order": "none"}, "notes_on_the_results": {"notes": ["By Löwdin's projections, V1's d orbitals hold 3.26 electrons, and dxy + dx²−y² − (dxz + dyz)/2 − dz² is −0.02, with z along the axis of Vzz; V2's d orbitals hold 3.27 electrons, and dxy + dx²−y² − (dxz + dyz)/2 − dz² is −0.03, with z along the axis of Vzz. These counts move charge from anions to cations, so they compare only between sites with like neighbours, and to about 0.03 electron. A positive imbalance makes Vzz more positive, but uneven p orbitals, which aren't counted, often outweigh it.", "Where the asymmetry is near 1, Vzz's sign and axis say little."]}, "run_times": {"this_property": ["r²SCAN single point with electric field gradients (12 atoms, 6×6×6 k-mesh): 17 s on 4 vCPUs (Intel Xeon).", "r²SCAN single point (12 atoms, 6×6×6 k-mesh): 20 s on 4 vCPUs (Intel Xeon).", "Together these used 2.5 vCPU-minutes."]}}